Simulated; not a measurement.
{"formula": "Sc3Fe2Sn4", "space_group": "C2/m", "property": "electric field gradients and quadrupole couplings", "method": {"name": "r²SCAN", "program": "dft", "known_error": "In our tests on 74 crystals, none a known magnet or with a U, 83 quadrupole couplings lay typically 10% from the measured ones, but small ones can be far off, and in four salts with nearly degenerate d orbitals Fe's Mössbauer splittings were mostly 1.6 to 3 times too large."}, "notes": ["The gradients are for atoms at rest. Vzz is the tensor's principal value of largest size. A coupling is the size of eQVzz/h, for the isotope's tabulated quadrupole moment Q (Stone, IAEA, INDC(NDS)-0833, 2021). A site's number counts its element's sites in the structure's order.", "Spin–orbit coupling is left out, which can move the gradients at and beside Sn. In our tests it moved some heavy elements' by next to nothing, and Bi's in Bi₂Se₃ by over half.", "The gradients are those of the magnetic state, whose order, uneven filling of the orbitals or slight distortion can give a site a gradient or an asymmetry that the structure's symmetry forbids. Where it makes a site's atoms differ, the largest is given. An NQR line leaves out the hyperfine field of that order, which would split it.", "The remaining notes are on the crystal's structure and ground state.", "r²SCAN puts the magnetic metals Cr, Fe and Co too low in energy beside many of their compounds, so one that has been made can seem unstable, most of all where that element is among its competing phases.", "r²SCAN can give a metal moments that are too large, or that the real one lacks, and can choose the wrong order."], "caution": "Some of these results are doubtful; see the notes after them.", "values": {"sites": {"Sc1": {"Vzz_1e21_V_per_m2": 1.46, "asymmetry": 0.9, "Vzz_axis": "at 83° to its shortest bond (to Sn)", "isotope": "45Sc", "quadrupole_coupling_size_MHz": 7.78, "highest_NQR_line_MHz": 1.52}, "Sc2": {"Vzz_1e21_V_per_m2": -1.64, "asymmetry": 0.36, "Vzz_axis": "towards a neighbouring Fe", "isotope": "45Sc", "quadrupole_coupling_size_MHz": 8.71, "highest_NQR_line_MHz": 1.84}, "Fe": {"Vzz_1e21_V_per_m2": 3.03, "asymmetry": 0.93}, "Sn1": {"Vzz_1e21_V_per_m2": 16.8, "asymmetry": 0.16}, "Sn2": {"Vzz_1e21_V_per_m2": -18.5, "asymmetry": 0.57}}}, "structure": {"cell": {"a": 11.69, "b": 4.138, "c": 8.246, "beta": 106.64}, "sites": [["Sc", "2a", 0, 0, 0], ["Sc", "4i", 0.3714, 0, 0.3134], ["Fe", "4i", 0.2872, 0, 0.5869], ["Sn", "4i", 0.069, 0, 0.3745], ["Sn", "4i", 0.3033, 0, 0.9164]], "relaxed_in": "r²SCAN", "starting_structure": "a guess, made by putting other elements into a structure that a learned potential had relaxed, and scaling its cell"}, "ground_state": {"method": "r²SCAN", "program": "dft", "energy_above_hull_meV_per_atom": 102, "magnetic_order": "antiferromagnetic"}, "notes_on_the_results": {"notes": ["At Fe, Sn1 and Sn2, a coarser mesh of k-points may change the gradient by up to a quarter, or by 0.04 × 10²¹ V/m² where it is small.", "Where the asymmetry is near 1, Vzz's sign and axis say little.", "The remaining notes are on the crystal's structure and ground state.", "The crystal's relaxation moved far from the starting structure."]}, "run_times": {"this_property": ["r²SCAN single point with electric field gradients, 2 runs (18 atoms, spin-polarised): 50 s (240 k-points) and 2.1 min (520 k-points) on 16 vCPUs (AMD EPYC)."]}}